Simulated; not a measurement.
{"formula": "Ba3MgSi2O8", "space_group": "P-3", "property": "Seebeck coefficient against doping and temperature", "of": {"carriers": "electrons"}, "method": {"name": "Boltzmann equation at a constant relaxation time, on HSE06's bands with spin–orbit coupling, as our own script fitted them to its levels and r²SCAN's", "program": "The DFT code and BoltzTraP2 26.3.1", "known_error": "In our only tests with gaps over 1 eV in r²SCAN, on three oxides and TiCoSb, whose gaps reach 2.2 eV, it fell short of all 14 measured coefficients, typically by a third. Our checks add no k-points between the lines that a note describes, so a value can occasionally be off by several times what they show, above all where many bands cross near an edge, as in a supercell."}, "notes": ["Each mass is that of one parabolic band with as many electrons and the same conductivity or Seebeck coefficient.", "The values without an axis are for grains of all orientations side by side.", "While one sign of carrier conducts, the coefficient depends on how the relaxation time changes with energy, and not on its length. The second set of values has scattering in proportion to the density of states, which in doped crystals missed measurements by more, nearly always falling short, and sometimes had the wrong sign.", "The highest power factor is sought among the dopings of 10¹⁷ to 10²¹ per cm³ that give the coefficient the carriers' own sign, and leave the Fermi level within 0.5 eV of the gap.", "Doping only moves the Fermi level in the static crystal's bands, which is crude at 10²¹ per cm³. Phonon drag and polarons are left out, and whether the crystal can be so doped or so heated isn't calculated.", "The remaining notes are on the crystal's structure and ground state.", "The gap in r²SCAN is typically 20 to 30% too narrow, by our tests."], "values": {"net_doping_per_cm3": [1e+18, 1e+19, 1e+20, 1e+21], "seebeck_coefficient_microvolt_per_K": {"300 K": [-570, -374, -192, -58], "600 K": [-667, -469, -274, -99], "900 K": [-712, -513, -316, -127]}, "seebeck_coefficient_with_scattering_by_density_of_states_microvolt_per_K": {"300 K": [-486, -294, -134, -32], "600 K": [-602, -405, -217, -59], "900 K": [-656, -458, -263, -82]}, "seebeck_coefficient_by_axis_microvolt_per_K": {"a": {"300 K": [-568, -372, -189, -56], "600 K": [-664, -466, -272, -98], "900 K": [-710, -512, -315, -127]}, "c": {"300 K": [-577, -381, -197, -61], "600 K": [-673, -475, -280, -102], "900 K": [-715, -517, -320, -128]}}, "conductivity_over_relaxation_time_1e18_per_ohm_m_s": {"300 K": [0.029, 0.29, 2.9, 28], "600 K": [0.028, 0.28, 2.8, 25], "900 K": [0.025, 0.25, 2.5, 22]}, "conductivity_over_relaxation_time_by_axis_1e18_per_ohm_m_s": {"a": {"300 K": [0.031, 0.31, 3.0, 28], "600 K": [0.029, 0.29, 2.8, 25], "900 K": [0.026, 0.26, 2.5, 22]}, "c": {"300 K": [0.026, 0.26, 2.7, 27], "600 K": [0.026, 0.26, 2.6, 25], "900 K": [0.024, 0.24, 2.4, 22]}}, "fermi_level_above_the_conduction_band_bottom_eV": {"300 K": [-0.1, -0.03, 0.04, 0.19], "600 K": [-0.26, -0.14, -0.01, 0.17], "900 K": [-0.45, -0.27, -0.08, 0.15]}, "conductivity_mass_in_electron_masses": {"300 K": [0.96, 0.96, 0.97, 1.0], "600 K": [1.0, 1.0, 1.0, 1.1], "900 K": [1.1, 1.1, 1.1, 1.3]}, "seebeck_mass_in_electron_masses": {"300 K": [1.8, 1.8, 1.9, 2.0], "600 K": [1.9, 1.9, 1.9, 1.8], "900 K": [1.8, 1.8, 1.8, 1.6]}, "highest_power_factor_over_relaxation_time_1e10_W_per_m_K2_s": {"300 K": 12, "600 K": 30, "900 K": 40}, "doping_at_that_power_factor_per_cm3": {"300 K": 3e+20, "600 K": 5e+20, "900 K": 5e+20}, "seebeck_coefficient_at_that_power_factor_microvolt_per_K": {"300 K": -121, "600 K": -154, "900 K": -176}, "gap_of_these_bands_eV": 6.6}, "structure": {"cell": {"a": 9.727, "c": 7.284}, "sites": [["Ba", "1a", 0, 0, 0], ["Ba", "2d", "1/3", "2/3", 0.0085], ["Ba", "6g", 0.0021, 0.3341, 0.6811], ["Mg", "1b", 0, 0, 0.5], ["Mg", "2d", "1/3", "2/3", 0.5178], ["Si", "6g", 0.0093, 0.3379, 0.2427], ["O", "6g", 0.0013, 0.8254, 0.6756], ["O", "6g", 0.0514, 0.3572, 0.0275], ["O", "6g", 0.1562, 0.6656, 0.701], ["O", "6g", 0.1558, 0.4903, 0.3513]], "relaxed_in": "r²SCAN", "starting_structure": "a calculated one from the Materials Project"}, "ground_state": {"method": "r²SCAN", "program": "dft", "energy_above_hull_meV_per_atom": 3, "magnetic_order": "none"}, "notes_on_the_results": {"notes": ["The bands are r²SCAN's, corrected by a fit to HSE06's own levels at 45 k-points. Near the edges the fit misses a point that is left out of it by about 6 meV, on average.", "The bands have a gap of 6.60 eV, against a gap of 5.58 eV in r²SCAN with spin–orbit coupling.", "Within 0.3 eV of their bottom, the conduction bands have minima at Γ (one valley) and at Γ (one valley, shared by 2 bands, 0.02 eV higher).", "The sums count the calculated bands' states within 1.2 eV of the band edges, with BoltzTraP2's limit on the Fermi function's argument (fd._FD_XMAX) set to 60. For the second set, our script finds the mean squared velocity at each energy in bins of 0.005 meV, on up to eight randomly shifted k-meshes.", "BoltzTraP2 interpolated the bands from 390 k-points that symmetry leaves distinct, and misses further points near the edges by about 2 meV. The crystal's lattice planes lie up to 8.4 Å apart, so each k-point near a band edge was put on a line of 16 across the zone, at right angles to those planes. As a check, the sums were repeated with lines of half as many, with other random shifts. That changes the given tables of Seebeck coefficients and conductivities by 5% or less, with a coefficient's size taken as at least 86 μV/K and at most 500."]}, "run_times": {"this_property": ["r²SCAN+SOC single point with band energies, 5 runs (42 atoms, 18 k-points): from 14 s (bands at 3 k-points) to 2.8 min (bands at 43 k-points) on 16 vCPUs, summing to 5.7 min.", "Gaussian-process model of a hybrid's correction to the bands, 4 runs: 2 to 3 s each on 4 vCPUs (AMD EPYC), summing to 9 s.", "HSE06+SOC single point with band energies, 7 runs (42 atoms, 9 k-points, bands at 6 k-points, light settings): 4.4 to 8.1 min each on 32 vCPUs (Intel Xeon), summing to 47 min.", "r²SCAN+SOC single point with band energies, 7 runs (42 atoms, 18 k-points): from 1.9 min (bands at 47 k-points) to 8.3 min (bands at 46 k-points) on 16 vCPUs (Intel Xeon), summing to 29 min.", "BoltzTraP2, band interpolation and Boltzmann transport, 2 runs (42 atoms, 32 bands): 27 s (390 irreducible k-points) and 30 s (132 irreducible k-points) on 4 vCPUs (AMD EPYC).", "BoltzTraP2, band interpolation and search for valleys (42 atoms, 32 bands, 73 irreducible k-points): 3 s on 4 vCPUs (AMD EPYC).", "Together these used 34 vCPU-hours."]}}